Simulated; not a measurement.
{"formula": "SrMgAlSn2", "space_group": "I-4m2", "property": "Mössbauer parameters", "of": {"nucleus": "119Sn"}, "method": {"name": "r²SCAN", "program": "dft", "known_error": "In our tests its isomer shifts missed 27 measured ones by 0.12 mm/s on average, and its splittings were typically a quarter off, and too large for tin(II)."}, "notes": ["The parameters are for atoms at rest. Velocities are for the γ ray of 23.87 keV. The splitting has the sign of eQVzz, for the excited level's tabulated quadrupole moment Q of −132 mb (Stone, IAEA, INDC(NDS)-0833, 2021).", "The isomer shift is against CaSnO₃ or SnO₂, from the density at the nucleus by a straight line that is fitted to the measured shifts of 27 sites. How well it ranks similar crystals hasn't been tested.", "Spin–orbit coupling is left out, which can move the gradients at and beside Sn. In our tests it moved some heavy elements' by next to nothing, and Bi's in Bi₂Se₃ by over half."], "structure": {"cell": {"a": 4.535, "c": 13.18}, "sites": [["Sr", "2a", 0, 0, 0], ["Mg", "2c", 0, 0.5, 0.25], ["Al", "2d", 0, 0.5, 0.75], ["Sn", "4e", 0, 0, 0.3824]], "relaxed_in": "r²SCAN", "starting_structure": "a calculated one from the Alexandria database"}, "values": {"sites": {"Sn": {"isomer_shift_mm_per_s": 2.12, "quadrupole_splitting_mm_per_s": 1.47, "Vzz_1e21_V_per_m2": -16.3, "asymmetry": 0.76, "Vzz_axis": "at right angles to c"}}}, "ground_state": {"method": "r²SCAN", "program": "dft", "energy_above_hull_meV_per_atom": 62, "magnetic_order": "none"}, "notes_on_the_results": {"notes": ["By Löwdin's projections, Sn's valence shell holds 1.43 s and 3.21 p electrons, of which the p orbital along the axis of Vzz holds 1.30 electrons, and the two across it 0.96 each on average. These counts move charge from anions to cations, so they compare only between sites with like neighbours, and to about 0.03 electron. In our tests such counts followed large changes of a gradient, but not always those of about 10%. In a few test crystals an s electron was worth about +3.6 mm/s of shift, and a p electron −0.4."]}, "run_times": {"this_property": ["r²SCAN single point with electric field gradients, 2 runs (5 atoms): 28 s (1,600 k-points) and 44 s (3,087 k-points) on 4 vCPUs (Intel Xeon).", "r²SCAN single point (5 atoms, 800 k-points): 25 s on 4 vCPUs (Intel Xeon).", "Together these used 6.5 vCPU-minutes."]}}